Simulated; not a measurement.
{"material": "amorphous Mg₃₉Al₃₅Si₂₆ oxide", "family": "silicate glasses and oxynitrides", "design": {"base": "Al", "second": "Mg", "second_percent": 39, "third": "Si", "third_percent": 26, "fourth": null, "fourth_percent": 0, "nitrogen": 0}, "nominal_atomic_percent": {"Al": 14.37, "Mg": 16.02, "O": 58.93, "Si": 10.68}, "method": "One cell of this glass, which learned potentials quenched from the melt and DFT then relaxed. One cell's values scatter about the glass's. Springs kept the hot anions from pairing. So fast a quench leaves more disorder than a real glass has, and the composition may really crystallise or unmix. VASP then calculated the cells in r²SCAN+rVV10 at one k-point, without spin. A cell counts as relaxed if no force is over 0.15 eV/Å. A learned potential proposes how the ions follow a strain or a field, and directions in which it slides are pinned. That can leave one cell's modulus a fifth too high. The moduli are Voigt's averages, an upper bound. Neighbours are counted within 1.32 times the cation's usual distance to its three nearest anions, and their means are over the cations. The mean bond length averages each kind of bond's median. The formation energy is from the elements' crystals and molecules, whose runs had their own cutoff and k-meshes, with no correction. The electrons' responses are plain r²SCAN's. The spectrum is of independent electrons on a finer mesh, with the empty bands raised by HSE06's shift. Tauc's line is fitted where α is 30,000 to 200,000 per cm, and no gap is given where it ends well below the cells' lowest transitions. The index is at 633 nm, from ε∞ in a finite field, with that spectrum's dispersion.", "check_against_measurements": {"summary": "Against measurements on dense films and bulk glasses of oxides and oxynitrides, this method's mean error, and its root-mean-square error in a change, were: density 1% low and 5% (45 cases); Young's modulus 18% low and 21% (29 cases); index 1% high and 3% (34 cases); dielectric constant κ 3% low and 37% (76 cases); Tauc gap 13% low and 23% (31 cases, and 1 with no value). Over amorphous materials of all sorts, they were 1% high and 2% for 50 bond lengths, and 1% high and 13% for 53 coordination numbers. No formation energy or thermal conductivity was compared.", "properties": {"density": {"bar": "met", "least_change_taken_as_resolved": "12%"}, "Young's modulus": {"bar": "missed, with an error in a change of 21% (23% among films), against a bar of 11% and 64% for predicting no change", "least_change_taken_as_resolved": "26%"}, "refractive index": {"bar": "missed, with an error in a change of 4.1% among films, against a bar of 3.5% and 19% for predicting no change", "least_change_taken_as_resolved": "7%"}, "dielectric constant κ": {"bar": "missed, with an error in a change of 37% (45% among films), against a bar of 15% and 90% for predicting no change", "least_change_taken_as_resolved": "45%"}, "Tauc gap": {"bar": "missed, with an error in a change of 23%, against a bar of 9% and 39% for predicting no change", "least_change_taken_as_resolved": "26%"}, "mean bond length": {"bar": "missed, with an error in a change of 2.7% among films, against a bar of 2% and 22% for predicting no change", "least_change_taken_as_resolved": "4%"}, "mean coordination number": {"bar": "missed, with an error in a change of 13% (15% among films), against a bar of 10% and 69% for predicting no change", "least_change_taken_as_resolved": "17%"}}}, "atoms_in_the_cell": {"Al": 14, "Mg": 16, "O": 59, "Si": 11}, "density_g_per_cm3": 2.984, "youngs_modulus_gpa": 129.676, "mean_coordination": 4.537, "mean_bond_length_angstrom": 1.857, "formation_energy_ev_per_atom": -3.086, "static_dielectric_constant": 7.549, "refractive_index": 1.636, "tauc_gap_ev": 5.643, "bulk_modulus_gpa": 101.131, "shear_modulus_gpa": 50.407, "electronic_dielectric_constant": 2.637, "hse06_gap_between_levels_at_gamma_ev": 5.693, "failures": [], "structure_from_the_learned_potential": {"cubic_cell_side_angstrom": 10.422, "positions_angstrom": {"Al": [[8.432, 2.824, 6.29], [6.844, 9.599, 8.487], [2.746, 7.73, 0.508], [2.704, 2.324, 5.597], [2.824, 2.933, 2.52], [4.888, 2.67, 10.119], [0.654, 4.589, 6.383], [4.934, 7.351, 8.73], [9.779, 4.242, 9.146], [7.113, 4.738, 0.644], [4.176, 10.182, 9.428], [2.237, 3.473, 9.839], [1.854, 6.262, 8.8], [0.869, 5.34, 1.25]], "Mg": [[3.922, 4.276, 7.34], [7.026, 5.305, 5.515], [6.0, 0.451, 1.588], [3.73, 8.306, 3.378], [3.229, 9.022, 6.535], [0.124, 1.814, 4.468], [5.617, 2.872, 4.221], [4.256, 5.25, 1.832], [8.951, 4.223, 3.651], [6.533, 7.43, 2.712], [7.721, 2.22, 9.064], [9.008, 9.818, 2.56], [9.342, 9.131, 7.935], [9.783, 0.646, 10.029], [8.13, 7.679, 5.627], [2.609, 5.121, 4.286]], "O": [[8.573, 6.237, 4.182], [8.195, 9.265, 4.367], [6.126, 5.847, 1.552], [8.013, 0.238, 9.223], [3.376, 7.211, 9.399], [2.197, 9.471, 2.764], [0.209, 7.843, 3.256], [9.122, 2.445, 0.12], [0.938, 6.015, 5.331], [5.437, 8.886, 9.43], [6.851, 2.369, 7.221], [0.277, 10.191, 1.078], [8.862, 1.179, 5.694], [4.705, 7.704, 6.981], [4.93, 0.963, 0.061], [7.404, 3.553, 4.907], [5.008, 1.304, 3.113], [9.764, 2.567, 2.837], [7.751, 3.722, 1.97], [1.635, 1.26, 6.477], [2.835, 9.552, 0.34], [7.905, 6.086, 7.039], [0.68, 4.137, 10.39], [0.054, 10.415, 3.835], [3.566, 7.11, 1.872], [4.506, 2.687, 8.374], [4.056, 9.718, 4.877], [7.949, 7.985, 8.852], [1.793, 1.978, 9.078], [5.421, 0.298, 7.871], [4.168, 3.937, 3.367], [1.293, 6.715, 0.147], [1.876, 7.421, 7.401], [8.334, 7.928, 2.084], [9.962, 3.586, 5.478], [9.819, 5.62, 2.114], [4.466, 2.198, 5.924], [1.64, 8.648, 5.225], [3.626, 3.519, 0.608], [5.125, 5.212, 6.178], [9.88, 7.991, 6.466], [5.573, 9.265, 2.857], [2.3, 1.52, 1.522], [2.929, 10.191, 8.134], [2.064, 2.305, 4.018], [0.282, 10.387, 8.423], [6.387, 0.558, 5.049], [2.355, 4.0, 6.113], [3.607, 6.811, 4.684], [6.224, 7.086, 4.809], [8.388, 5.34, 9.719], [2.81, 4.771, 8.799], [9.106, 3.145, 7.965], [7.63, 9.458, 6.821], [6.078, 6.098, 8.975], [7.887, 0.916, 1.87], [2.01, 4.64, 2.372], [6.449, 3.366, 10.159], [0.375, 5.27, 8.021]], "Si": [[0.97, 9.159, 3.821], [5.357, 1.8, 7.265], [0.895, 7.43, 6.12], [9.308, 6.94, 2.899], [7.633, 6.403, 8.598], [4.879, 6.728, 5.662], [7.845, 10.371, 5.461], [1.842, 0.011, 1.398], [5.228, 10.409, 4.041], [8.653, 2.373, 1.695], [1.614, 0.768, 8.026]]}}, "structure_relaxed_by_dft": {"cubic_cell_side_angstrom": 10.397, "positions_angstrom": {"Al": [[8.415, 2.815, 6.277], [6.817, 9.569, 8.468], [2.732, 7.718, 0.517], [2.701, 2.316, 5.581], [2.819, 2.936, 2.51], [4.877, 2.671, 10.093], [0.653, 4.573, 6.376], [4.918, 7.326, 8.721], [9.757, 4.218, 9.135], [7.101, 4.731, 0.645], [4.162, 10.156, 9.403], [2.226, 3.466, 9.818], [1.841, 6.253, 8.787], [0.857, 5.327, 1.256]], "Mg": [[3.919, 4.275, 7.332], [7.018, 5.296, 5.478], [5.988, 0.443, 1.569], [3.72, 8.286, 3.379], [3.225, 8.998, 6.517], [0.134, 1.806, 4.466], [5.617, 2.874, 4.193], [4.252, 5.244, 1.821], [8.944, 4.207, 3.65], [6.508, 7.425, 2.689], [7.7, 2.214, 9.036], [8.989, 9.792, 2.546], [9.308, 9.113, 7.92], [9.758, 0.646, 10.003], [8.105, 7.663, 5.621], [2.61, 5.108, 4.281]], "O": [[8.548, 6.219, 4.185], [8.18, 9.239, 4.348], [6.117, 5.842, 1.549], [7.998, 0.236, 9.191], [3.361, 7.196, 9.386], [2.195, 9.449, 2.754], [0.216, 7.811, 3.244], [9.101, 2.452, 0.111], [0.933, 5.994, 5.319], [5.422, 8.861, 9.421], [6.839, 2.357, 7.201], [0.269, 10.163, 1.075], [8.851, 1.17, 5.69], [4.703, 7.687, 6.974], [4.913, 0.965, 0.054], [7.397, 3.54, 4.893], [4.998, 1.314, 3.087], [9.75, 2.558, 2.83], [7.719, 3.71, 1.979], [1.626, 1.25, 6.449], [2.827, 9.535, 0.332], [7.886, 6.06, 7.017], [0.677, 4.124, 10.375], [0.05, 10.392, 3.822], [3.566, 7.096, 1.875], [4.497, 2.678, 8.349], [4.046, 9.697, 4.864], [7.919, 7.956, 8.834], [1.781, 1.98, 9.049], [5.404, 0.286, 7.847], [4.165, 3.936, 3.356], [1.279, 6.701, 0.159], [1.878, 7.401, 7.386], [8.312, 7.911, 2.072], [9.942, 3.575, 5.46], [9.776, 5.592, 2.111], [4.457, 2.183, 5.896], [1.638, 8.628, 5.214], [3.617, 3.516, 0.609], [5.12, 5.192, 6.152], [9.851, 7.976, 6.454], [5.558, 9.248, 2.84], [2.294, 1.526, 1.517], [2.921, 10.163, 8.112], [2.059, 2.314, 4.005], [0.282, 10.35, 8.408], [6.377, 0.571, 5.023], [2.353, 3.985, 6.112], [3.586, 6.804, 4.69], [6.208, 7.084, 4.789], [8.37, 5.32, 9.7], [2.801, 4.766, 8.787], [9.095, 3.131, 7.942], [7.596, 9.425, 6.799], [6.053, 6.061, 8.957], [7.872, 0.912, 1.853], [1.997, 4.634, 2.376], [6.441, 3.358, 10.136], [0.37, 5.259, 8.012]], "Si": [[0.967, 9.135, 3.812], [5.344, 1.787, 7.236], [0.891, 7.41, 6.108], [9.279, 6.918, 2.894], [7.609, 6.372, 8.578], [4.871, 6.715, 5.651], [7.826, 10.345, 5.445], [1.837, 0.015, 1.392], [5.21, 10.395, 4.022], [8.635, 2.373, 1.69], [1.607, 0.763, 8.001]]}}, "run_times": ["melt and quench on the learned potential PET-MAD-S 1.6 (with VASP's single points, to correct its pressure), 6 runs (95 to 100 atoms): 5,306 to 6,016 s each on 4 vCPUs (AMD EPYC, Intel Xeon).", "r²SCAN+rVV10 relaxation in VASP, 6 runs (95 to 100 atoms): 283 to 353 s each on 16 vCPUs (AMD EPYC, Intel Xeon).", "r²SCAN response to a field in VASP, 4 runs (95 to 100 atoms): 682 to 1,550 s each on 16 vCPUs (AMD EPYC).", "r²SCAN+rVV10 force constants in VASP, 4 runs (95 to 100 atoms): 450 to 575 s each on 16 vCPUs (AMD EPYC, Intel Xeon).", "r²SCAN+rVV10 elastic constants in VASP, 6 runs (95 to 100 atoms): 548 to 1,102 s each on 16 vCPUs (AMD EPYC, Intel Xeon).", "HSE06 levels in VASP, 4 runs (95 to 100 atoms): 103 to 163 s each on 16 vCPUs (AMD EPYC, Intel Xeon).", "r²SCAN optical spectrum in VASP, 4 runs (95 to 100 atoms): 362 to 868 s each on 16 vCPUs (AMD EPYC, Intel Xeon)."]}